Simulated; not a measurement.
{"material": "amorphous Al₀.₉Si₀.₁O₁.₅₅ on Ge", "family": "amorphous insulators on silicon, germanium and other cubic channels", "design": {"channel": "Ge", "host": "Al", "guest": "Si", "share": 0.1, "nitrogen": 0}, "what": "one periodic stack of amorphous Al₀.₉Si₀.₁O₁.₅₅ and Ge(001), with two interfaces", "formula": "Al54Ge88O109Si6", "method": "A stack is periodic, with two abrupt interfaces on Ge(001), and has no native oxide, interlayer, hydrogen or fixed charge. The insulator has just enough extra anions to take the electrons of the faces' cut bonds. The insulator was melted and quenched between the faces by the learned potential PET-MAD, with every mass set to 25 u, under restraints that keep the channel whole, its back bonds free of anions, the anions apart and the film unpolarised. Then r²SCAN relaxed it for up to about eight steps at one k-point, with the channel's inner planes held, and lined up the two sides by the potentials at their atoms. The insulator's edges are medians over 6 cells of the glass alone, which PET-MAD quenched and r²SCAN relaxed. They are from PBE0 with 1/ε∞ of exact exchange, in one snapshot of PET-MAD's zero-point and 300 K vibrations. The channel's edges are HSE06's at r²SCAN's lattice, with the valence edge raised as spin–orbit coupling raises r²SCAN's. The code is our DFT code, but for the channel's lattice and spin–orbit shift and the glass's ε∞, which are VASP's.", "check_against_measurements": {"summary": "This method failed its check, against internal photoemission from one group on 12 channels and photoemission from seven groups on silicon. Between channels, a change in the insulator's conduction edge over the channel's valence edge was 0.68 eV off (root mean square), where 0.5 was allowed and predicting no change gives 0.70. A change of insulator was 0.69 eV off for electrons, against 0.64, and 0.87 for holes, against 0.92. Without silica, both were about twice as far off as predicting no change. Against internal photoemission, the conduction edges of insulators other than silica lay 0.5 eV too low on silicon, on average, and 0.5 eV too high on germanium. Barriers for holes were 0.7 eV too high on average, and Al₂O₃'s and HfO₂'s on silicon 0.9 to 2.3 eV too high. Nine of the alloy channels weren't compared, SiGe among them. The channel's gap, which the barrier for electrons subtracts, is unchecked, as are the density, the permittivity and the bonds.", "properties": {}}, "caveats": ["The potential feels no long-range field, and it sets where the ions near the interface end up, and so the interface's dipole. Melting eight pairs again in r²SCAN moved their mean barriers by up to 0.7 eV, and the standard errors leave that out.", "A stack has a gap if r²SCAN gives it over 0.3 eV at its one k-point. The others are averaged in, and the mean is unsound if they are the majority.", "By our own rule, a cell is partly crystallised if its cations' strongest Bragg peak is over half a perfect crystal's. Glassy ones have 0.15 to 0.4 of it, and some lie between.", "The hybrid's gaps of these glasses can miss those of real films by about 2 eV either way. Silica's is 9.9 eV against a measured 8.9 (Afanas'ev and Stesmans, 2000)."], "against_photoemission": "This very pair wasn't compared. In the check's Al₂O₃ on Ge, the insulator's conduction edge over the channel's valence edge is 0.58 eV above one group's measured value, and the barrier for holes is 0.48 eV above what follows from that group's gap of the insulator. This design may miss by another amount.", "this_stack": {"electron_barrier_ev": 3.614, "hole_barrier_ev": 3.269, "r2scan_gap_at_one_k_point_ev": 0.336}, "mean_of_all_stacks": {"electron_barrier_ev": 2.883, "hole_barrier_ev": 3.999, "percent_with_a_gap": 90.0}, "partly_crystallised": false, "strongest_bragg_peak_of_the_cations": 0.186, "mean_atom_of_the_channel_faces": {"bonds_to_insulator_anions": 2.0, "bonds_to_insulator_cations": 0.062, "bonds_along_the_face": 0.0, "share_with_under_four_bonds": 0.062}, "largest_force_left_ev_angstrom": 0.123, "quench_ps": 13.8, "structure_from_learned_potential": {"lattice_angstrom": [[11.361, 0.0, 0.0], [0.0, 11.361, 0.0], [0.0, 0.0, 33.184]], "sites_fractional": [["Ge", 0.9895, 0.988, 0.4197], ["Ge", 0.2643, 0.2691, 0.422], ["Ge", 0.9931, 0.4828, 0.4195], ["Ge", 0.255, 0.7873, 0.4344], ["Ge", 0.4677, 0.9937, 0.4302], ["Ge", 0.7689, 0.2912, 0.4326], ["Ge", 0.4657, 0.4788, 0.4293], ["Ge", 0.7767, 0.7551, 0.431], ["Ge", 0.13, 0.3751, 0.3791], ["Ge", 0.3762, 0.127, 0.3822], ["Ge", 0.128, 0.8742, 0.3804], ["Ge", 0.3657, 0.6323, 0.3904], ["Ge", 0.6194, 0.3806, 0.3875], ["Ge", 0.8621, 0.1366, 0.3881], ["Ge", 0.6248, 0.8778, 0.3934], ["Ge", 0.8763, 0.6262, 0.3828], ["Ge", 0.9981, 0.2461, 0.3424], ["Ge", 0.2522, 0.0038, 0.3406], ["Ge", 1.0, 0.7482, 0.3408], ["Ge", 0.2525, 0.5086, 0.3419], ["Ge", 0.5046, 0.2517, 0.3426], ["Ge", 0.745, 0.9996, 0.3455], ["Ge", 0.502, 0.7519, 0.3468], ["Ge", 0.746, 0.5007, 0.343], ["Ge", 0.125, 0.125, 0.2996], ["Ge", 0.375, 0.375, 0.2996], ["Ge", 0.125, 0.625, 0.2996], ["Ge", 0.375, 0.875, 0.2996], ["Ge", 0.625, 0.125, 0.2996], ["Ge", 0.875, 0.375, 0.2996], ["Ge", 0.625, 0.625, 0.2996], ["Ge", 0.875, 0.875, 0.2996], ["Ge", 0.0, 0.0, 0.2568], ["Ge", 0.25, 0.25, 0.2568], ["Ge", 0.0, 0.5, 0.2568], ["Ge", 0.25, 0.75, 0.2568], ["Ge", 0.5, 0.0, 0.2568], ["Ge", 0.75, 0.25, 0.2568], ["Ge", 0.5, 0.5, 0.2568], ["Ge", 0.75, 0.75, 0.2568], ["Ge", 0.125, 0.375, 0.214], ["Ge", 0.375, 0.125, 0.214], ["Ge", 0.125, 0.875, 0.214], ["Ge", 0.375, 0.625, 0.214], ["Ge", 0.625, 0.375, 0.214], ["Ge", 0.875, 0.125, 0.214], ["Ge", 0.625, 0.875, 0.214], ["Ge", 0.875, 0.625, 0.214], ["Ge", 0.0, 0.25, 0.1712], ["Ge", 0.25, 0.0, 0.1712], ["Ge", 0.0, 0.75, 0.1712], ["Ge", 0.25, 0.5, 0.1712], ["Ge", 0.5, 0.25, 0.1712], ["Ge", 0.75, 0.0, 0.1712], ["Ge", 0.5, 0.75, 0.1712], ["Ge", 0.75, 0.5, 0.1712], ["Ge", 0.125, 0.125, 0.1284], ["Ge", 0.375, 0.375, 0.1284], ["Ge", 0.125, 0.625, 0.1284], ["Ge", 0.375, 0.875, 0.1284], ["Ge", 0.625, 0.125, 0.1284], ["Ge", 0.875, 0.375, 0.1284], ["Ge", 0.625, 0.625, 0.1284], ["Ge", 0.875, 0.875, 0.1284], ["Ge", 0.001, 0.0004, 0.0836], ["Ge", 0.2494, 0.2532, 0.0856], ["Ge", 0.9983, 0.5022, 0.0858], ["Ge", 0.2485, 0.7565, 0.0849], ["Ge", 0.5003, 0.0002, 0.0858], ["Ge", 0.7536, 0.2521, 0.0846], ["Ge", 0.505, 0.4988, 0.0844], ["Ge", 0.7513, 0.7518, 0.0835], ["Ge", 0.1209, 0.3748, 0.0436], ["Ge", 0.38, 0.1308, 0.0436], ["Ge", 0.1455, 0.8978, 0.0399], ["Ge", 0.3779, 0.6269, 0.0449], ["Ge", 0.6419, 0.3874, 0.0407], ["Ge", 0.8953, 0.1461, 0.0412], ["Ge", 0.6325, 0.8879, 0.0417], ["Ge", 0.8905, 0.638, 0.0415], ["Ge", 0.0743, 0.2102, 0.9954], ["Ge", 0.3053, 0.0006, 0.9893], ["Ge", 0.0381, 0.7496, 0.9992], ["Ge", 0.2287, 0.5244, 0.0049], ["Ge", 0.5248, 0.2422, 0.0031], ["Ge", 0.7436, 0.0448, 0.0027], ["Ge", 0.4892, 0.7683, 0.0024], ["Ge", 0.7762, 0.5111, 0.9957], ["Al", 0.7131, 0.066, 0.7414], ["O", 0.3485, 0.4835, 0.8157], ["Al", 0.9994, 0.995, 0.7486], ["O", 0.5343, 0.1901, 0.8868], ["Al", 0.7921, 0.8127, 0.7694], ["O", 0.1821, 0.2352, 0.5928], ["O", 0.4793, 0.4088, 0.7518], ["O", 0.6693, 0.6847, 0.8827], ["Al", 0.8306, 0.8349, 0.5662], ["O", 0.3749, 0.41, 0.6603], ["O", 0.2725, 0.8938, 0.8259], ["O", 0.6706, 0.9262, 0.7585], ["O", 0.802, 0.989, 0.9588], ["O", 0.5028, 0.0939, 0.4675], ["O", 0.0909, 0.3646, 0.5332], ["O", 0.3281, 0.0268, 0.6004], ["O", 0.7269, 0.296, 0.6336], ["O", 0.1189, 0.0009, 0.6181], ["O", 0.7392, 0.7441, 0.815], ["O", 0.4175, 0.2585, 0.8098], ["Al", 0.4856, 0.907, 0.9288], ["Al", 0.2319, 0.9874, 0.8981], ["Al", 0.0587, 0.9245, 0.5714], ["O", 0.9146, 0.9002, 0.7771], ["Al", 0.9962, 0.8233, 0.9034], ["O", 0.955, 0.854, 0.5326], ["O", 0.403, 0.8645, 0.7565], ["Al", 0.0918, 0.833, 0.6977], ["O", 0.7355, 0.6761, 0.4731], ["O", 0.9057, 0.1366, 0.6423], ["O", 0.1359, 0.8901, 0.746], ["O", 0.6131, 0.3851, 0.6913], ["O", 0.5662, 0.0616, 0.8159], ["Al", 0.1498, 0.4885, 0.7107], ["O", 0.9705, 0.3389, 0.5992], ["O", 0.5696, 0.225, 0.5384], ["O", 0.1999, 0.284, 0.8151], ["O", 0.0999, 0.3283, 0.7052], ["O", 0.2113, 0.5768, 0.6734], ["Al", 0.6533, 0.0961, 0.564], ["Al", 0.4734, 0.9795, 0.6103], ["Al", 0.5192, 0.176, 0.7839], ["O", 0.2759, 0.6944, 0.7742], ["O", 0.551, 0.8103, 0.4965], ["Si", 0.1048, 0.3492, 0.5828], ["Al", 0.1668, 0.1002, 0.4952], ["O", 0.5212, 0.5475, 0.4712], ["O", 0.9227, 0.909, 0.6026], ["O", 0.9584, 0.3419, 0.7813], ["O", 0.5003, 0.8324, 0.5871], ["O", 0.0669, 0.996, 0.4683], ["Al", 0.314, 0.2582, 0.851], ["Si", 0.2053, 0.7261, 0.5327], ["O", 0.4753, 0.0686, 0.7479], ["Al", 0.6196, 0.1894, 0.6531], ["Al", 0.2589, 0.9805, 0.648], ["Si", 0.856, 0.2056, 0.8622], ["Si", 0.6908, 0.5735, 0.5707], ["O", 0.0658, 0.5381, 0.4617], ["O", 0.5961, 0.0848, 0.6139], ["Al", 0.2276, 0.5659, 0.7986], ["O", 0.091, 0.1356, 0.7576], ["O", 0.5787, 0.519, 0.8328], ["Al", 0.854, 0.2478, 0.6061], ["O", 0.0133, 0.4646, 0.8973], ["O", 0.208, 0.0228, 0.9504], ["Al", 0.3335, 0.3645, 0.7776], ["O", 0.7204, 0.4428, 0.77], ["O", 0.4993, 0.5215, 0.9138], ["O", 0.2946, 0.4727, 0.9622], ["O", 0.878, 0.2726, 0.9047], ["O", 0.7032, 0.1093, 0.6886], ["O", 0.2227, 0.4696, 0.7562], ["O", 0.1053, 0.9123, 0.8878], ["Al", 0.9661, 0.3755, 0.7295], ["O", 0.9559, 0.6863, 0.8761], ["Al", 0.5988, 0.6344, 0.9259], ["O", 0.865, 0.4368, 0.9602], ["O", 0.0025, 0.5235, 0.7245], ["O", 0.0553, 0.3032, 0.9525], ["Al", 0.8295, 0.4047, 0.8073], ["Al", 0.9797, 0.9991, 0.6414], ["O", 0.5351, 0.7666, 0.9488], ["O", 0.1707, 0.2006, 0.4563], ["Al", 0.525, 0.9368, 0.7818], ["O", 0.1754, 0.8291, 0.5633], ["O", 0.9127, 0.852, 0.4456], ["Si", 0.9523, 0.3721, 0.9284], ["O", 0.6406, 0.1525, 0.9844], ["O", 0.3235, 0.2684, 0.7326], ["O", 0.8905, 0.3851, 0.4411], ["O", 0.655, 0.2088, 0.7587], ["Al", 0.188, 0.202, 0.7197], ["O", 0.1304, 0.6297, 0.9851], ["O", 0.178, 0.4586, 0.6001], ["O", 0.4192, 0.6822, 0.6988], ["O", 0.3661, 0.8546, 0.9859], ["Al", 0.4491, 0.35, 0.6998], ["O", 0.8684, 0.0885, 0.7369], ["Al", 0.3085, 0.7012, 0.6657], ["Al", 0.8969, 0.6306, 0.7016], ["Al", 0.4254, 0.1625, 0.9201], ["O", 0.7699, 0.0912, 0.8738], ["O", 0.7261, 0.4566, 0.544], ["Al", 0.8495, 0.1619, 0.691], ["O", 0.2997, 0.1365, 0.8861], ["O", 0.1644, 0.781, 0.484], ["O", 0.2524, 0.0886, 0.689], ["O", 0.4444, 0.2814, 0.9566], ["O", 0.6109, 0.9568, 0.9003], ["O", 0.8804, 0.5219, 0.8348], ["Al", 0.585, 0.6916, 0.8302], ["Al", 0.4373, 0.6908, 0.5756], ["O", 0.1148, 0.6201, 0.5366], ["O", 0.5124, 0.0204, 0.5476], ["O", 0.0041, 0.7237, 0.6822], ["O", 0.978, 0.1705, 0.8407], ["Al", 0.6991, 0.3377, 0.7323], ["O", 0.6487, 0.5336, 0.6142], ["Al", 0.5726, 0.8802, 0.541], ["O", 0.3639, 0.3689, 0.447], ["O", 0.3657, 0.8945, 0.8965], ["Al", 0.2269, 0.1071, 0.5724], ["O", 0.1064, 0.0513, 0.5418], ["O", 0.0084, 0.9679, 0.6914], ["O", 0.7307, 0.2629, 0.4812], ["Al", 0.4402, 0.5115, 0.8592], ["O", 0.7778, 0.1974, 0.5624], ["O", 0.678, 0.5945, 0.9682], ["Al", 0.0844, 0.4966, 0.5107], ["Al", 0.0197, 0.8538, 0.4864], ["O", 0.5399, 0.6537, 0.775], ["Al", 0.574, 0.5034, 0.7802], ["Al", 0.8054, 0.7314, 0.8623], ["Al", 0.0598, 0.2307, 0.8014], ["O", 0.775, 0.286, 0.8338], ["O", 0.3413, 0.6929, 0.5338], ["O", 0.114, 0.5707, 0.8329], ["O", 0.3559, 0.6386, 0.6172], ["O", 0.8403, 0.3065, 0.7098], ["O", 0.4854, 0.2043, 0.6787], ["O", 0.5667, 0.6268, 0.5487], ["O", 0.3431, 0.91, 0.4487], ["Al", 0.765, 0.9708, 0.9097], ["O", 0.777, 0.6897, 0.5678], ["O", 0.3611, 0.3759, 0.8832], ["Al", 0.3842, 0.8181, 0.8503], ["O", 0.849, 0.8638, 0.8874], ["O", 0.3034, 0.1299, 0.5227], ["O", 0.2242, 0.8343, 0.6669], ["Al", 0.4204, 0.7111, 0.7484], ["O", 0.8062, 0.7063, 0.7338], ["Al", 0.4116, 0.081, 0.6995], ["Al", 0.254, 0.8516, 0.777], ["Al", 0.7069, 0.4513, 0.6534], ["Si", 0.9982, 0.5554, 0.8593], ["Al", 0.2856, 0.4984, 0.6331], ["Al", 0.4588, 0.1336, 0.5157], ["Al", 0.4007, 0.4165, 0.9325], ["Al", 0.7016, 0.3092, 0.5301], ["O", 0.9794, 0.79, 0.9539], ["O", 0.4251, 0.6705, 0.8574], ["O", 0.7148, 0.9383, 0.5547], ["O", 0.5219, 0.8408, 0.8253], ["O", 0.8219, 0.5243, 0.6737], ["O", 0.4415, 0.041, 0.9535], ["Al", 0.5906, 0.6638, 0.4947], ["O", 0.4253, 0.9686, 0.6619], ["Al", 0.6114, 0.0808, 0.8652]]}, "structure_after_r2scan": {"lattice_angstrom": [[11.361, 0.0, 0.0], [0.0, 11.361, 0.0], [0.0, 0.0, 33.184]], "sites_fractional": [["Ge", 0.9868, 0.9821, 0.4193], ["Ge", 0.2617, 0.2633, 0.4223], ["Ge", 0.9893, 0.4766, 0.4196], ["Ge", 0.2525, 0.7814, 0.4327], ["Ge", 0.4664, 0.9861, 0.4299], ["Ge", 0.7655, 0.286, 0.4322], ["Ge", 0.4641, 0.4725, 0.4287], ["Ge", 0.7745, 0.7506, 0.4303], ["Ge", 0.1275, 0.3704, 0.3795], ["Ge", 0.3755, 0.122, 0.3827], ["Ge", 0.1255, 0.8713, 0.3802], ["Ge", 0.3641, 0.6258, 0.3903], ["Ge", 0.6178, 0.3764, 0.3871], ["Ge", 0.8607, 0.1325, 0.3887], ["Ge", 0.6237, 0.8736, 0.3934], ["Ge", 0.8757, 0.6226, 0.3831], ["Ge", 0.996, 0.2431, 0.342], ["Ge", 0.2506, 0.0017, 0.3403], ["Ge", 0.9979, 0.7457, 0.3403], ["Ge", 0.2492, 0.505, 0.3417], ["Ge", 0.502, 0.2486, 0.342], ["Ge", 0.7439, 0.9973, 0.345], ["Ge", 0.4994, 0.7491, 0.3463], ["Ge", 0.7448, 0.4983, 0.3425], ["Ge", 0.125, 0.125, 0.2996], ["Ge", 0.375, 0.375, 0.2996], ["Ge", 0.125, 0.625, 0.2996], ["Ge", 0.375, 0.875, 0.2996], ["Ge", 0.625, 0.125, 0.2996], ["Ge", 0.875, 0.375, 0.2996], ["Ge", 0.625, 0.625, 0.2996], ["Ge", 0.875, 0.875, 0.2996], ["Ge", 0.0, 0.0, 0.2568], ["Ge", 0.25, 0.25, 0.2568], ["Ge", 0.0, 0.5, 0.2568], ["Ge", 0.25, 0.75, 0.2568], ["Ge", 0.5, 0.0, 0.2568], ["Ge", 0.75, 0.25, 0.2568], ["Ge", 0.5, 0.5, 0.2568], ["Ge", 0.75, 0.75, 0.2568], ["Ge", 0.125, 0.375, 0.214], ["Ge", 0.375, 0.125, 0.214], ["Ge", 0.125, 0.875, 0.214], ["Ge", 0.375, 0.625, 0.214], ["Ge", 0.625, 0.375, 0.214], ["Ge", 0.875, 0.125, 0.214], ["Ge", 0.625, 0.875, 0.214], ["Ge", 0.875, 0.625, 0.214], ["Ge", 0.0, 0.25, 0.1712], ["Ge", 0.25, 0.0, 0.1712], ["Ge", 0.0, 0.75, 0.1712], ["Ge", 0.25, 0.5, 0.1712], ["Ge", 0.5, 0.25, 0.1712], ["Ge", 0.75, 0.0, 0.1712], ["Ge", 0.5, 0.75, 0.1712], ["Ge", 0.75, 0.5, 0.1712], ["Ge", 0.125, 0.125, 0.1284], ["Ge", 0.375, 0.375, 0.1284], ["Ge", 0.125, 0.625, 0.1284], ["Ge", 0.375, 0.875, 0.1284], ["Ge", 0.625, 0.125, 0.1284], ["Ge", 0.875, 0.375, 0.1284], ["Ge", 0.625, 0.625, 0.1284], ["Ge", 0.875, 0.875, 0.1284], ["Ge", 0.0049, 0.9954, 0.0848], ["Ge", 0.2552, 0.2457, 0.087], ["Ge", 0.9945, 0.5033, 0.0862], ["Ge", 0.2482, 0.755, 0.0849], ["Ge", 0.501, 0.9981, 0.086], ["Ge", 0.7492, 0.2554, 0.085], ["Ge", 0.5046, 0.4973, 0.0851], ["Ge", 0.7521, 0.7488, 0.0835], ["Ge", 0.1388, 0.3848, 0.0486], ["Ge", 0.3793, 0.1244, 0.0432], ["Ge", 0.1388, 0.8895, 0.039], ["Ge", 0.3789, 0.6245, 0.045], ["Ge", 0.6339, 0.3846, 0.0392], ["Ge", 0.8765, 0.1248, 0.0439], ["Ge", 0.6273, 0.88, 0.0414], ["Ge", 0.8838, 0.6312, 0.0392], ["Ge", 0.008, 0.2664, 0.0103], ["Ge", 0.2958, 0.9927, 0.9922], ["Ge", 0.0314, 0.7408, 0.999], ["Ge", 0.2331, 0.5259, 0.0039], ["Ge", 0.5199, 0.2359, 0.0033], ["Ge", 0.7298, 0.0331, 0.0013], ["Ge", 0.4828, 0.7654, 0.0023], ["Ge", 0.7569, 0.5122, 0.9942], ["Al", 0.7065, 0.0497, 0.7409], ["O", 0.3401, 0.4691, 0.8152], ["Al", 0.9915, 0.9769, 0.7477], ["O", 0.5266, 0.1772, 0.8873], ["Al", 0.7836, 0.797, 0.7691], ["O", 0.1723, 0.22, 0.5929], ["O", 0.4711, 0.3937, 0.7514], ["O", 0.6604, 0.6755, 0.8839], ["Al", 0.8259, 0.8208, 0.5648], ["O", 0.3666, 0.3913, 0.6594], ["O", 0.2576, 0.8706, 0.8241], ["O", 0.6624, 0.9103, 0.758], ["O", 0.7958, 0.9823, 0.9581], ["O", 0.496, 0.0859, 0.4678], ["O", 0.0845, 0.3508, 0.5327], ["O", 0.3229, 0.013, 0.6002], ["O", 0.7187, 0.2808, 0.6328], ["O", 0.1139, 0.9868, 0.6168], ["O", 0.7282, 0.7323, 0.8153], ["O", 0.4097, 0.2437, 0.8098], ["Al", 0.4791, 0.9019, 0.9254], ["Al", 0.2223, 0.9823, 0.9012], ["Al", 0.0528, 0.9104, 0.5699], ["O", 0.9064, 0.884, 0.7771], ["Al", 0.9879, 0.8125, 0.9028], ["O", 0.9501, 0.8398, 0.5309], ["O", 0.3951, 0.8482, 0.7557], ["Al", 0.083, 0.8157, 0.6959], ["O", 0.7357, 0.67, 0.4725], ["O", 0.8982, 0.1217, 0.6413], ["O", 0.1264, 0.8715, 0.7442], ["O", 0.6044, 0.3669, 0.6905], ["O", 0.5598, 0.0484, 0.8153], ["Al", 0.1422, 0.4709, 0.7098], ["O", 0.962, 0.3253, 0.5984], ["O", 0.5632, 0.2124, 0.5385], ["O", 0.1907, 0.2685, 0.8156], ["O", 0.0923, 0.3098, 0.7045], ["O", 0.2057, 0.5596, 0.6729], ["Al", 0.6467, 0.0823, 0.5636], ["Al", 0.4676, 0.9643, 0.6101], ["Al", 0.5105, 0.1612, 0.7831], ["O", 0.2683, 0.6757, 0.7712], ["O", 0.5485, 0.7993, 0.4956], ["Si", 0.0966, 0.3346, 0.5823], ["Al", 0.1612, 0.0935, 0.4954], ["O", 0.5228, 0.5366, 0.4709], ["O", 0.9181, 0.8943, 0.6011], ["O", 0.9501, 0.3251, 0.7803], ["O", 0.4938, 0.8182, 0.5864], ["O", 0.0658, 0.9878, 0.4674], ["Al", 0.3062, 0.2458, 0.8508], ["Si", 0.2032, 0.7144, 0.531], ["O", 0.4656, 0.0526, 0.7479], ["Al", 0.6118, 0.1741, 0.6529], ["Al", 0.2531, 0.9636, 0.6473], ["Si", 0.8507, 0.1956, 0.8622], ["Si", 0.6859, 0.5595, 0.5703], ["O", 0.0661, 0.5264, 0.4617], ["O", 0.5894, 0.0698, 0.6136], ["Al", 0.2195, 0.5503, 0.7972], ["O", 0.0844, 0.1181, 0.7573], ["O", 0.5699, 0.5073, 0.8327], ["Al", 0.8462, 0.2335, 0.6055], ["O", 0.9994, 0.4585, 0.8971], ["O", 0.2009, 0.0239, 0.9532], ["Al", 0.3261, 0.3492, 0.7769], ["O", 0.711, 0.4266, 0.7695], ["O", 0.4907, 0.5117, 0.9147], ["O", 0.2838, 0.4555, 0.962], ["O", 0.8777, 0.2581, 0.9057], ["O", 0.696, 0.0936, 0.6882], ["O", 0.2133, 0.4512, 0.7558], ["O", 0.0971, 0.9061, 0.8904], ["Al", 0.9583, 0.3582, 0.7282], ["O", 0.947, 0.6772, 0.8745], ["Al", 0.5837, 0.63, 0.9263], ["O", 0.8213, 0.4437, 0.9512], ["O", 0.9953, 0.5059, 0.7236], ["O", 0.0156, 0.3269, 0.9628], ["Al", 0.8231, 0.3916, 0.8058], ["Al", 0.974, 0.9852, 0.6399], ["O", 0.5156, 0.7635, 0.9479], ["O", 0.1683, 0.1958, 0.4571], ["Al", 0.5163, 0.9219, 0.7812], ["O", 0.1715, 0.8181, 0.5611], ["O", 0.911, 0.8462, 0.4444], ["Si", 0.9256, 0.375, 0.9273], ["O", 0.6376, 0.1496, 0.9844], ["O", 0.3157, 0.2521, 0.7324], ["O", 0.8842, 0.3825, 0.4416], ["O", 0.6472, 0.1926, 0.7582], ["Al", 0.181, 0.1842, 0.7192], ["O", 0.1275, 0.6235, 0.9852], ["O", 0.17, 0.4439, 0.5995], ["O", 0.414, 0.6687, 0.6969], ["O", 0.3501, 0.8453, 0.9939], ["Al", 0.4402, 0.3317, 0.6993], ["O", 0.8616, 0.0712, 0.7361], ["Al", 0.3018, 0.6844, 0.6643], ["Al", 0.8881, 0.6134, 0.7019], ["Al", 0.4186, 0.1506, 0.921], ["O", 0.7634, 0.0829, 0.8739], ["O", 0.7207, 0.4427, 0.5437], ["Al", 0.8429, 0.1443, 0.6903], ["O", 0.2914, 0.1275, 0.8875], ["O", 0.1619, 0.7692, 0.4822], ["O", 0.2457, 0.0706, 0.6887], ["O", 0.4382, 0.2709, 0.9568], ["O", 0.6058, 0.9474, 0.8988], ["O", 0.8746, 0.5101, 0.8325], ["Al", 0.5744, 0.6798, 0.8296], ["Al", 0.4326, 0.6759, 0.5748], ["O", 0.1149, 0.6069, 0.536], ["O", 0.5066, 0.0068, 0.5472], ["O", 0.9933, 0.7069, 0.6817], ["O", 0.9701, 0.1571, 0.8403], ["Al", 0.6913, 0.3213, 0.7315], ["O", 0.6421, 0.5193, 0.6137], ["Al", 0.5671, 0.867, 0.5406], ["O", 0.3613, 0.3642, 0.4466], ["O", 0.354, 0.8876, 0.8956], ["Al", 0.2185, 0.0915, 0.573], ["O", 0.099, 0.0391, 0.5411], ["O", 0.0005, 0.9518, 0.6898], ["O", 0.7244, 0.253, 0.4804], ["Al", 0.4309, 0.4997, 0.8587], ["O", 0.7715, 0.1826, 0.5616], ["O", 0.6522, 0.6047, 0.973], ["Al", 0.0829, 0.4835, 0.5104], ["Al", 0.0181, 0.8451, 0.4851], ["O", 0.5313, 0.6392, 0.7746], ["Al", 0.5657, 0.4889, 0.7799], ["Al", 0.7947, 0.7229, 0.8623], ["Al", 0.0524, 0.2143, 0.8005], ["O", 0.7692, 0.2792, 0.8355], ["O", 0.3392, 0.6817, 0.5325], ["O", 0.1088, 0.5584, 0.8329], ["O", 0.3498, 0.6212, 0.616], ["O", 0.8323, 0.2887, 0.7092], ["O", 0.4774, 0.1861, 0.6785], ["O", 0.5631, 0.6148, 0.5481], ["O", 0.3415, 0.9015, 0.4475], ["Al", 0.7587, 0.9624, 0.9089], ["O", 0.7729, 0.6754, 0.5675], ["O", 0.3538, 0.3645, 0.883], ["Al", 0.3709, 0.805, 0.8499], ["O", 0.8412, 0.8539, 0.8874], ["O", 0.2968, 0.1181, 0.5234], ["O", 0.2158, 0.8168, 0.6651], ["Al", 0.4141, 0.6955, 0.7465], ["O", 0.7984, 0.6872, 0.7349], ["Al", 0.4045, 0.0623, 0.6991], ["Al", 0.245, 0.8322, 0.7748], ["Al", 0.6982, 0.4353, 0.6528], ["Si", 0.9896, 0.5467, 0.8576], ["Al", 0.279, 0.4815, 0.6323], ["Al", 0.4518, 0.1215, 0.5163], ["Al", 0.3935, 0.4049, 0.9321], ["Al", 0.695, 0.2956, 0.5297], ["O", 0.971, 0.7763, 0.9533], ["O", 0.4153, 0.6583, 0.8584], ["O", 0.7096, 0.9243, 0.5543], ["O", 0.5095, 0.8283, 0.8253], ["O", 0.8109, 0.5071, 0.6748], ["O", 0.4357, 0.0271, 0.954], ["Al", 0.5908, 0.6538, 0.4941], ["O", 0.4188, 0.9506, 0.6616], ["Al", 0.6055, 0.0726, 0.8641]]}, "definitions": "The barrier for holes is the channel's valence edge less the insulator's, and that for electrons is the insulator's conduction edge less the channel's. By our own rule, the glass's valence edge passes over one filled level for every 20 anions, which in oxides usually puts it 0.2 to 0.7 eV under the highest, and with nitrogen can put it further. Its conduction edge passes over up to as many empty levels that are spread over fewer than ten atoms.", "run_times": ["r²SCAN and HSE06 on the channel's crystal in our DFT code (8 atoms): 44 s on 16 vCPUs (Intel Xeon).", "melt, quench and vibrations of the glass with PET-MAD, 6 runs (125 atoms): 2,697 to 4,099 s each on 4 vCPUs (AMD EPYC).", "r²SCAN relaxation of the glass in our DFT code, 6 runs (125 atoms): 99 to 333 s each on 16 vCPUs (AMD EPYC, Intel Xeon).", "levels of the glass in our DFT code, once with HSE06 and twice with dielectric-dependent PBE0, 6 runs (125 atoms): 133 to 356 s each on 16 vCPUs (AMD EPYC, Intel Xeon).", "melt and quench of the insulator on the channel with PET-MAD, 10 runs (257 atoms): 643 to 1,427 s each on 16 vCPUs (AMD EPYC, Intel Xeon).", "r²SCAN relaxation of the stack in our DFT code, 10 runs (257 atoms): 237 to 560 s each on 16 vCPUs (AMD EPYC, Intel Xeon)."]}